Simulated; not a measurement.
{"formula": "Y2SnSe4", "space_group": "C2/m", "property": "spin–orbit splittings at the band edges", "method": {"name": "r²SCAN with spin–orbit coupling", "program": "dft", "known_error": "In our tests on 11 semiconductors with no atom heavier than tellurium, r²SCAN's split-off energies were typically 5% under the measured ones (in Carrier and Wei, arXiv:cond-mat/0403409), while its gaps are usually too narrow, and its spin splittings have had only one test against measurement (Sakano et al., arXiv:1205.3005)."}, "notes": ["The bands, and so the gap, were made self-consistent with spin–orbit coupling, with no atom moved.", "The crystal has an inversion, which with time reversal keeps every level twofold, so no band's spins are split.", "Coordinates of k are in the reciprocal axes of the conventional cell."], "caution": "The crystal's structure or ground state is in some doubt; see the notes after the results.", "values": {"r²SCAN_gap_without_the_coupling_eV": 0.94, "r²SCAN_gap_with_the_coupling_eV": 0.91, "valence_top_at": "zone-boundary point k = (1, 0, 0)", "conduction_bottom_at": "Γ", "valence_spin_splitting_meV": 0, "valence_spin_splitting_coefficient_α_eV_Å": 0, "conduction_spin_splitting_meV": 0, "conduction_spin_splitting_coefficient_α_eV_Å": 0}, "structure": {"cell": {"a": 15.382, "b": 4.127, "c": 7.139, "beta": 115.51}, "sites": [["Y", "4i", 0.2691, 0, 0.2793], ["Sn", "2a", 0, 0, 0], ["Se", "4i", 0.1291, 0, 0.4522], ["Se", "4i", 0.3577, 0, 0.0036]], "relaxed_in": "r²SCAN+rVV10", "starting_structure": "a calculated one from the Alexandria database"}, "ground_state": {"method": "r²SCAN+rVV10", "program": "dft", "energy_above_hull_meV_per_atom": 70, "magnetic_order": "none"}, "notes_on_the_results": {"notes": ["Without the coupling, neither edge is a threefold level that lies clear of the other bands, so no split-off energy is given.", "The remaining notes are on the crystal's structure and ground state.", "At its size, the gap in r²SCAN+rVV10 is typically 20 to 40% too narrow, by our tests, and can be under half the real one."]}, "run_times": {"this_property": ["r²SCAN single point, 2 runs (7 atoms): 9 s (48 k-points) and 19 s (192 k-points) on 4 vCPUs (AMD EPYC).", "r²SCAN single point with band energies (7 atoms, 135 k-points, bands at 204 k-points): 13 s on 16 vCPUs (AMD EPYC).", "r²SCAN single point with band energies (7 atoms, 135 k-points, bands at 52 k-points): 17 s on 4 vCPUs (AMD EPYC).", "r²SCAN+SOC single point with band energies (7 atoms, 80 k-points, with a search for the band edges over many further k-points): 13 s on 16 vCPUs (AMD EPYC).", "Together these used 9.9 vCPU-minutes."]}}